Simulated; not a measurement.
{"formula": "CdBeS2", "space_group": "I-42d", "property": "elastic stiffness", "method": {"name": "r²SCAN, from the stresses under strains of about 1% with the atoms relaxed, at 0 K", "program": "dft", "known_error": "In our tests of r²SCAN on semiconductors and insulators without moments, the bulk modulus was typically 6% from the measured one (167 crystals), and the shear modulus 4%, mostly too high (57)."}, "notes": ["The constants are the independent ones, in Voigt's notation, with x along a and y in the plane of a and b.", "The first three moduli are a polycrystal's, as Hill's means of Reuss's and Voigt's bounds, and they give the sound speeds and the Debye temperature. The hydrostatic bulk modulus is a single crystal's, in the limit of zero pressure. The minimum conductivity is Cahill's estimate of what vibrations alone would carry in the same solid fully disordered, at high temperature, and isn't the crystal's.", "An elastically stable crystal can still have unstable vibrations.", "The remaining notes are on the crystal's structure and ground state.", "The gap in r²SCAN is typically 20 to 30% too narrow, by our tests."], "values": {"bulk_modulus_GPa": 76.5, "shear_modulus_GPa": 35.1, "young_modulus_GPa": 91.4, "poisson_ratio": 0.3, "elastically_stable": true, "elastic_constants_GPa": {"C11": 117, "C12": 62.1, "C13": 61.2, "C33": 91.4, "C44": 47.3, "C66": 46.1}, "density_g_per_cm3": 4.04, "hydrostatic_bulk_modulus_GPa": 75.8, "bulk_modulus_bounds_GPa": [75.8, 77.2], "shear_modulus_bounds_GPa": [32.8, 37.5], "universal_anisotropy_index": 0.75, "bulk_over_shear_modulus": 2.18, "young_moduli_along_x_y_z_GPa": [70.2, 70.2, 49.6], "linear_compressibilities_along_x_y_z_per_TPa": [3.4, 3.4, 6.39], "longitudinal_sound_speed_km_per_s": 5.52, "transverse_sound_speed_km_per_s": 2.95, "mean_sound_speed_km_per_s": 3.29, "debye_temperature_K": 367, "minimum_lattice_thermal_conductivity_W_per_m_K": 0.89}, "structure": {"cell": {"a": 5.47, "c": 10.183}, "sites": [["Cd", "4a", 0, 0, 0], ["Be", "4b", 0, 0, 0.5], ["S", "8d", 0.3137, 0.25, 0.125]], "relaxed_in": "r²SCAN", "starting_structure": "a calculated one from the Alexandria database"}, "ground_state": {"method": "r²SCAN", "program": "dft", "energy_above_hull_meV_per_atom": 36, "magnetic_order": "none"}, "run_times": {"this_property": ["r²SCAN relaxation in a fixed cell for the elastic constants, 2 runs (8 atoms, 147 k-points, 4 steps): 8 to 9 s each on 16 vCPUs (AMD EPYC).", "r²SCAN relaxation in a fixed cell for the elastic constants, 3 runs (8 atoms, 147 k-points): from 6 s (1 step) to 13 s (4 steps) on 4 vCPUs (AMD EPYC), summing to 30 s.", "Together these used 6.5 vCPU-minutes."]}}